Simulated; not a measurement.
{"series": "Guests put into the same voids of amorphous TaN, in which only the guest changes", "guest": "Ti", "host": "amorphous TaN", "what": "One extra Ti atom, put in turn into each cell's roomiest void and the roomiest that lies 4.5 Å or more from that, and the lowest way that was found out of the place in which it comes to rest. That can be the site of a host atom, which it has pushed away. These are single hops, often uphill or with neighbours moving too, and not a path across the film.", "method": "Plane-wave PAW DFT in our DFT code, in neutral cells at the host's own lattice, with a Gaussian smearing of 0.1 eV and no vibrational terms. r²SCAN relaxed the atoms to about 0.025 eV/Å, and ran climbing-image elastic bands to 0.06, at the one k-point (¼, ¼, ¼) and without the program's default test that a top has only one unstable direction. Its energies are single points with a search for lower electronic states, on a shifted 2×2×2 mesh, with a smooth cutoff centred on 510 eV, and are extrapolated to no smearing. PBEsol and RPBE have the same structures, scaled to the host's volume in that functional, with no relaxation or search of their own, so a very low barrier can come out negative. They start from r²SCAN's state, or for a foreign guest from V to Ni afresh, with a moment on it.", "search": "The learned potential PET-MAD-S 1.6 let the guest fall, up to six times, to any lower state that it found within 2 Å or behind a barrier under 0.3 eV. It then pulled it in up to 16 directions until it rested in a well 2 Å or more away, and relaxed up to six of those paths. r²SCAN ran up to four of the lowest. From r²SCAN's start, another learned potential then made bands to up to 32 points around the guest, and r²SCAN ran up to three of the lowest. Where r²SCAN met a lower start, both searches proposed again from there, for up to six rounds in all. r²SCAN's lowest band from the last start that moves the guest 1.8 Å or more is given, with any that ends in a well preferred. In 2 of the voids a like guest's result pointed to a much lower path or site, so its path, or its whole structure with this guest in its place, was tried too, with more rounds from any lower start. ", "definitions": "The solution energy is the cell's with the guest, less the host's and that of an atom of the guest's element. Where the host relaxed to a lower state once the guest was taken out, that state is the reference (host_settled_by_eV). The barrier is the path's top over its start, and the top over the element is the sum of those two. Any settling of the glass along the path counts in its top and end. An element's reference is its crystal, relaxed in each functional: hexagonal close-packed Ti. A rate is (kT/h) exp(−barrier/kT), with that prefactor assumed, for a guest that is already at the start. It ignores the hop back, and so is no rate of diffusion. Neighbours lie within 0.45 Å of the sum of the two covalent radii. Charges and volumes are Bader's, and are null where the program warned of unstable basins at or beside the guest, and for Be, whose charges proved erratic. Moments are Hirshfeld's, and in a host that is otherwise no magnet a small one on the cell alone may be an artefact. atoms_near lists those within 3.6 Å of the guest, by their x, y and z from it in Å. band is at the one k-point, and gives each image's distance of the guest from its start in Å, and its energy in eV. Of the other bands, an unfinished one was usually stopped as too high, so its top is no saddle, and one to no well ends under 0.05 eV below its top. band's_warnings are the program's own codes. estimated_change_at_a_relaxed_volume_eV comes from the pressures and the bulk modulus, and isn't included in any value.", "lab_check": "This missed its check. It rests on three loose measurements of Cu's activation energy, with a mark of 25% on average. The last probably includes the energy of solution, and our mean top over the element is 58% under it. We found no value that we could use for amorphous Ta–N, Ta–Si–N, Ti–Si–N, W–N or a carbide. In 32 scored cases in metallic glasses the same barrier was on average 53% off, and too low in all. So these single hops' barriers and rates shouldn't be taken for those of long-range diffusion. No solution energy was checked.", "known_errors": "Sites differ, so in nitrides and carbides a case's mean solution energy has a standard error of about 0.24 eV (34% of its typical size), and its mean barrier one of 0.23 eV (18%). In other hosts those are 0.16 eV (26%) and 0.18 eV (16%). A missed path leaves a barrier too high, and a missed site leaves a solution energy too high and usually its barrier too low. A settling of the glass that no run exposed counts as binding, and leaves a solution energy too low. The later rounds of the search lowered the first round's top by over 0.1 eV in 161 of 791 voids. In 5% of hops the motion across the top is chiefly the host's, so the barrier of the guest's own step may differ. In 15 cases, a search twice as hard from another seed moved 90 solution energies by a mean of 0.24 eV (31% of their mean size): 22 down and 14 up by over 0.1 eV, and at worst by 2.0. It moved 88 barriers by a mean of 0.29 eV (22% of their mean size): 22 down and 24 up by over 0.1 eV, and at worst by 2.5. It moved those 15 cases' mean barriers by a mean of 0.16 eV (12% of their mean size). Going from the one k-point to the mesh moved 1309 barriers of voids and vacancies by a mean of 0.05 eV (5% of their mean size), and a 3×3×3 mesh then moved 16 voids' barriers by a mean of 0.02 eV (1% of their mean size). VASP's r²SCAN, on the same structures, differed from 23 barriers by a mean of 0.005 eV (0.5% of their mean size). The test of a top's order left 13 voids' barriers unchanged, 12 of them in metallic glasses. Three more, in trial cells of nitrides, gave no comparison, as the repeat found a lower start. No larger cell was tried.", "the_host": {"cells": "3 periodic cells with no surface, chosen from four or five for a low energy and no strong Bragg peak, though so small a cell can be partly ordered or demixed. Learned potentials quenched them from the melt (NEP89, under 1 GPa, at about 600 K/ps; PET-MAD-S 1.6 at about 300 K/ps), with springs to keep hot anions from pairing. The learned PET-MAD-S 1.6 annealed each briefly and kept whichever of 430 or more local disturbances, swaps of unlike atoms among them, lowered it, and r²SCAN relaxed it to about zero stress. Such a glass can still settle further, and a deposited film can be more porous, less pure or crystalline.", "atoms_in_a_cell": {"N": 56, "Ta": 56}, "in_r²SCAN_without_spin": {"density_g_cm3": 13.41, "one_cell's_rough_bulk_modulus_GPa": 250, "states_at_the_Fermi_level_per_eV_and_atom": 0.26, "mean_Bader_charges_e": {"N": -1.7, "Ta": 1.7}}}, "over_the_voids": {"solution_energy_eV": {"count": 6, "mean": {"r²SCAN": -1.16, "PBEsol": -1.58, "RPBE": -0.86}, "r²SCAN's_range": [-1.93, -0.55], "r²SCAN's_standard_error": 0.23, "methods'_agreement_beyond_0.05_eV": {"on_each_member's_sign": {"agree": 6, "disagree": 0}, "on_each_pair's_order": {"agree": 12, "disagree": 0, "too_close_to_tell": 3}}}, "barrier_eV": {"count": 6, "mean": {"r²SCAN": 1.78, "PBEsol": 1.74, "RPBE": 1.6}, "r²SCAN's_range": [1.0, 3.1], "r²SCAN's_standard_error": 0.31, "methods'_agreement_beyond_0.05_eV": {"on_each_member's_sign": {"agree": 6, "disagree": 0}, "on_each_pair's_order": {"agree": 13, "disagree": 1, "too_close_to_tell": 1}}}, "top_over_the_element_eV": {"count": 6, "mean": {"r²SCAN": 0.62, "PBEsol": 0.16, "RPBE": 0.74}, "r²SCAN's_range": [-0.18, 1.17], "r²SCAN's_standard_error": 0.21, "methods'_agreement_beyond_0.05_eV": {"on_each_member's_sign": {"agree": 4, "disagree": 0, "too_close_to_tell": 2}, "on_each_pair's_order": {"agree": 13, "disagree": 0, "too_close_to_tell": 2}}}}, "voids": [{"cell": 1, "solution_energy_eV": {"r²SCAN": -0.55, "PBEsol": -1.02, "RPBE": -0.28}, "barrier_eV": {"r²SCAN": 1.7, "PBEsol": 1.45, "RPBE": 1.34}, "top_over_the_element_eV": {"r²SCAN": 1.15, "PBEsol": 0.44, "RPBE": 1.06}, "end_over_start_eV": {"r²SCAN": 0.03, "PBEsol": -0.02, "RPBE": -0.15}, "log10_of_the_hop's_rate_per_s": {"100 °C": {"r²SCAN": -10.0, "PBEsol": -6.7, "RPBE": -5.2, "spread": 4.8}, "400 °C": {"r²SCAN": 0.4, "PBEsol": 2.3, "RPBE": 3.1, "spread": 2.7}}, "host_settled_by_eV": {"r²SCAN": 0.23}, "in_r²SCAN": {"start's_distance_from_the_void_Å": 0.4, "at_the_start": {"neighbours": {"N": {"count": 5, "shortest_Å": 2.16, "mean_Å": 2.27}, "Ta": {"count": 11, "shortest_Å": 2.62, "mean_Å": 3.04}}, "charge_e": 1.33, "volume_Å³": 10.0, "moment_μB": 0.0, "atoms_near": "N -2.14 0.18 0.14; N -0.25 2.15 0.38; N 1.80 -1.36 -0.01; N -0.68 -2.21 -0.32; N -0.47 0.43 2.32; Ta -1.57 -1.37 1.59; Ta 0.88 -1.94 -1.91; Ta 0.97 2.42 -1.31; Ta -1.89 1.93 -1.16; Ta 1.25 1.99 1.83; Ta -2.30 -1.38 -1.39; Ta -1.98 1.67 1.76; Ta -0.40 0.32 -3.11; Ta 2.98 -0.08 -1.31; Ta 1.03 -0.86 3.01; Ta 0.75 -3.10 0.89; N 2.48 0.42 2.16; N 2.57 2.39 0.01"}, "host_atoms_displaced_over_1_Å_at_the_start": {}, "rise_in_the_cell's_pressure_on_insertion_GPa": -0.15, "estimated_change_at_a_relaxed_volume_eV": {"solution_energy": 0.0, "barrier": -0.01}, "at_the_top": {"neighbours": {"N": {"count": 4, "shortest_Å": 2.0, "mean_Å": 2.09}, "Ta": {"count": 9, "shortest_Å": 2.78, "mean_Å": 3.14}}, "charge_e": 1.61, "volume_Å³": 10.2, "moment_μB": 0.0, "atoms_near": "N 1.42 -0.44 1.34; N -1.40 1.43 -0.48; N -1.51 -0.57 1.42; N 1.27 1.65 -0.59; Ta -0.01 1.66 -2.23; N 0.96 -2.44 -0.97; Ta 0.09 -1.79 2.17; Ta -0.03 2.80 0.54; N -0.44 1.93 2.35; Ta 2.97 0.74 0.39; Ta -2.97 0.74 0.85; Ta 2.42 -2.11 0.47; Ta 2.16 -1.06 -2.24; N -3.18 -0.68 -0.74; Ta -2.45 -2.22 0.59"}, "moving_most_across_the_top": "Ta, 2.9 Å from the guest", "at_the_end": {"neighbours": {"N": {"count": 6, "shortest_Å": 1.96, "mean_Å": 2.11}, "Ta": {"count": 8, "shortest_Å": 2.76, "mean_Å": 3.06}}, "charge_e": 1.87, "volume_Å³": 8.1, "moment_μB": 0.0}, "jump_Å": 2.96, "neighbours_left_behind": 10, "other_atoms_that_moved_over_1_Å": ["Ta 2.6", "N 1.0"], "band": [[0.0, 0.0], [0.1, 0.44], [0.6, 0.49], [0.8, 0.7], [1.0, 0.89], [1.4, 1.37], [1.6, 1.79], [1.9, 1.47], [2.5, 0.71], [2.8, 0.2], [3.0, 0.1]], "other_bands'_tops_eV": ["2.29 (unfinished)", "4.61 (unfinished)", "4.71 (unfinished)", "2.18 (unfinished)"], "moved_with_spin": false, "rise_in_the_cell's_pressure_from_start_to_top_GPa": 0.7}}, {"cell": 1, "solution_energy_eV": {"PBEsol": -1.92, "RPBE": -1.27}, "barrier_eV": {"PBEsol": 2.28, "RPBE": 2.06}, "top_over_the_element_eV": {"PBEsol": 0.36, "RPBE": 0.79}, "end_over_start_eV": {"PBEsol": 2.0, "RPBE": 1.77}, "log10_of_the_hop's_rate_per_s": {"100 °C": {"r²SCAN": -16.8, "PBEsol": -17.8, "RPBE": -15.0, "spread": 2.8}, "400 °C": {"r²SCAN": -3.3, "PBEsol": -3.9, "RPBE": -2.3, "spread": 1.6}}, "in_r²SCAN": {"start's_distance_from_the_void_Å": 0.5, "at_the_start": {"neighbours": {"N": {"count": 3, "shortest_Å": 1.95, "mean_Å": 1.99}, "Ta": {"count": 9, "shortest_Å": 2.68, "mean_Å": 3.01}}, "charge_e": 1.32, "volume_Å³": 10.1, "moment_μB": 0.0, "atoms_near": "N 1.87 -0.44 0.37; N -0.63 0.14 1.91; N -1.31 0.70 -1.36; Ta -0.24 2.62 -0.49; Ta -2.13 -1.30 -1.13; Ta 1.16 -1.10 2.26; Ta 2.23 -0.99 -1.62; Ta -0.28 -0.01 -3.03; Ta -1.85 -1.39 2.02; Ta 2.64 1.49 0.59; N -2.19 2.32 0.51; Ta 0.45 1.73 2.84; Ta 0.24 -3.38 0.36; N -0.26 -2.66 2.19; N 1.19 3.05 1.17"}, "host_atoms_displaced_over_1_Å_at_the_start": {}, "rise_in_the_cell's_pressure_on_insertion_GPa": 0.8, "estimated_change_at_a_relaxed_volume_eV": {"solution_energy": -0.01, "barrier": -0.05}, "at_the_top": {"neighbours": {"N": {"count": 4, "shortest_Å": 1.98, "mean_Å": 2.03}, "Ta": {"count": 8, "shortest_Å": 2.58, "mean_Å": 3.05}}, "charge_e": 1.59, "volume_Å³": 9.3, "moment_μB": 0.0, "atoms_near": "N 0.71 -0.01 1.84; N 0.16 0.40 -1.95; N -0.70 1.87 0.08; N -1.08 -1.84 0.19; Ta -1.08 -1.49 -1.81; Ta -0.50 -1.56 2.20; Ta 1.23 2.28 -1.07; Ta -1.72 1.45 -1.81; Ta -0.88 1.59 2.26; N -2.20 -0.16 1.89; N 3.07 -0.70 -0.14; Ta 2.51 -1.29 1.73; N 1.08 -2.85 1.60; Ta 1.96 1.56 2.37"}, "moving_most_across_the_top": "the guest", "at_the_end": {"neighbours": {"N": {"count": 5, "shortest_Å": 1.97, "mean_Å": 2.07}, "Ta": {"count": 7, "shortest_Å": 2.57, "mean_Å": 2.96}}, "charge_e": 1.64, "volume_Å³": 8.2, "moment_μB": 0.0}, "jump_Å": 2.27, "neighbours_left_behind": 7, "other_atoms_that_moved_over_1_Å": [], "band": [[0.0, 0.0], [0.0, 0.18], [0.1, 0.7], [0.3, 0.75], [0.3, 0.58], [0.3, 0.93], [0.5, 1.12], [1.0, 1.85], [1.5, 2.15], [1.9, 1.95], [2.3, 1.77]], "other_bands'_tops_eV": ["2.15", "2.80 (unfinished)", "3.25 (unfinished)", "3.98 (unfinished)"], "moved_with_spin": false, "rise_in_the_cell's_pressure_from_start_to_top_GPa": 1.17}}, {"cell": 2, "solution_energy_eV": {"r²SCAN": -0.57, "PBEsol": -1.03, "RPBE": -0.24}, "barrier_eV": {"r²SCAN": 1.0, "PBEsol": 1.07, "RPBE": 0.87}, "top_over_the_element_eV": {"r²SCAN": 0.43, "PBEsol": 0.04, "RPBE": 0.63}, "end_over_start_eV": {"r²SCAN": 0.13, "PBEsol": 0.16, "RPBE": 0.0}, "log10_of_the_hop's_rate_per_s": {"100 °C": {"r²SCAN": -0.6, "PBEsol": -1.5, "RPBE": 1.2, "spread": 2.7}, "400 °C": {"r²SCAN": 5.6, "PBEsol": 5.2, "RPBE": 6.6, "spread": 1.4}}, "in_r²SCAN": {"start's_distance_from_the_void_Å": 0.6, "at_the_start": {"neighbours": {"N": {"count": 5, "shortest_Å": 2.07, "mean_Å": 2.19}, "Ta": {"count": 10, "shortest_Å": 2.78, "mean_Å": 3.16}}, "charge_e": 1.61, "volume_Å³": 9.8, "moment_μB": 0.0, "atoms_near": "N 1.85 -0.82 -0.47; N -0.38 -1.85 0.89; N 1.36 0.68 1.52; N -1.29 1.84 0.55; N -0.14 -1.40 -1.88; Ta 1.72 -1.39 1.68; N 1.45 2.32 -0.90; Ta -1.97 -1.97 -0.93; Ta 0.82 2.57 1.26; Ta 2.87 0.99 -0.09; N -2.65 -0.08 -1.53; Ta 0.79 -2.90 -0.67; Ta -0.97 0.15 -2.98; Ta -2.18 0.97 2.21; Ta 2.05 -0.82 -2.51; Ta -2.48 1.98 -1.13; N 0.98 0.80 -3.36"}, "host_atoms_displaced_over_1_Å_at_the_start": {}, "rise_in_the_cell's_pressure_on_insertion_GPa": 0.09, "estimated_change_at_a_relaxed_volume_eV": {"solution_energy": 0.0, "barrier": -0.04}, "at_the_top": {"neighbours": {"N": {"count": 4, "shortest_Å": 1.96, "mean_Å": 2.22}, "Ta": {"count": 9, "shortest_Å": 2.56, "mean_Å": 3.13}}, "charge_e": 1.34, "volume_Å³": 11.3, "moment_μB": 0.0, "atoms_near": "N -0.82 -1.67 -0.61; N 1.63 1.09 0.44; N 1.77 -0.44 -1.60; N -1.67 -0.19 1.84; Ta 2.23 -1.09 0.65; Ta -2.12 1.61 0.79; Ta 0.73 2.89 -0.03; Ta -2.67 -1.42 0.40; Ta 0.82 -2.31 -1.88; N -1.43 2.60 -0.90; Ta -0.32 -3.11 0.80; Ta 2.77 1.35 -1.40; Ta -2.01 -1.46 -2.34; N -0.14 -0.95 -3.30; N 2.51 -0.12 2.46"}, "moving_most_across_the_top": "the guest", "at_the_end": {"neighbours": {"N": {"count": 3, "shortest_Å": 2.0, "mean_Å": 2.07}, "Ta": {"count": 9, "shortest_Å": 2.65, "mean_Å": 3.01}}, "charge_e": 1.32, "volume_Å³": 10.4, "moment_μB": 0.0}, "jump_Å": 2.27, "neighbours_left_behind": 8, "other_atoms_that_moved_over_1_Å": [], "band": [[0.0, 0.0], [0.2, 0.24], [0.6, 0.51], [1.0, 0.84], [1.4, 1.0], [1.9, 0.62], [2.3, 0.18]], "other_bands'_tops_eV": ["1.00", "1.00", "1.09"], "moved_with_spin": false, "rise_in_the_cell's_pressure_from_start_to_top_GPa": 1.27}}, {"cell": 2, "solution_energy_eV": {"r²SCAN": -1.93, "PBEsol": -2.04, "RPBE": -1.41}, "barrier_eV": {"r²SCAN": 3.1, "PBEsol": 2.96, "RPBE": 2.83}, "top_over_the_element_eV": {"r²SCAN": 1.17, "PBEsol": 0.92, "RPBE": 1.42}, "end_over_start_eV": {"r²SCAN": 2.54, "PBEsol": 2.35, "RPBE": 2.17}, "log10_of_the_hop's_rate_per_s": {"100 °C": {"r²SCAN": -29.0, "PBEsol": -27.1, "RPBE": -25.4, "spread": 3.6}, "400 °C": {"r²SCAN": -10.1, "PBEsol": -9.0, "RPBE": -8.1, "spread": 2.0}}, "in_r²SCAN": {"start's_distance_from_the_void_Å": 2.2, "at_the_start": {"neighbours": {"N": {"count": 5, "shortest_Å": 1.91, "mean_Å": 2.11}, "Ta": {"count": 10, "shortest_Å": 2.83, "mean_Å": 3.25}}, "charge_e": 1.83, "volume_Å³": 8.6, "moment_μB": 0.0, "atoms_near": "N -1.30 0.67 1.23; N 0.70 1.57 -0.95; N 1.06 -1.34 1.01; N 0.01 -1.24 -1.65; N -1.83 0.81 -1.71; Ta -0.25 -2.81 -0.26; Ta 2.38 -1.42 -0.75; Ta 0.85 0.35 -2.77; Ta 2.76 1.44 -0.67; Ta -2.26 -1.04 2.07; Ta -2.93 1.46 0.05; Ta 0.69 3.19 0.32; N -2.13 -2.61 0.60; N -0.54 -0.42 3.39; N 2.32 2.24 1.31; N -1.48 3.18 -0.14; Ta 0.19 -2.31 2.73"}, "host_atoms_displaced_over_1_Å_at_the_start": {"Ta": 1}, "rise_in_the_cell's_pressure_on_insertion_GPa": 0.69, "estimated_change_at_a_relaxed_volume_eV": {"solution_energy": -0.01, "barrier": -0.03}, "at_the_top": {"neighbours": {"N": {"count": 4, "shortest_Å": 2.01, "mean_Å": 2.22}, "Ta": {"count": 7, "shortest_Å": 2.75, "mean_Å": 3.2}}, "charge_e": 1.62, "volume_Å³": 11.1, "moment_μB": 0.3, "cell's_moment_μB": 0.3, "moment's_size_in_each_method_μB": {"r²SCAN": 0.3, "PBEsol": 0.0, "RPBE": 0.0}, "atoms_near": "N -0.46 1.81 -0.74; N -0.10 -1.72 1.21; N -1.26 -0.93 -1.46; N 2.38 -0.64 0.89; Ta -0.49 0.70 -2.61; N -2.43 0.73 1.25; Ta -1.65 -2.36 -0.04; Ta 1.59 2.36 -0.67; N 1.00 2.64 1.48; Ta 3.24 0.43 -0.51; Ta 1.61 -1.63 2.47; N 1.07 -2.42 -2.11; Ta 2.49 1.32 2.20"}, "moving_most_across_the_top": "the guest", "at_the_end": {"neighbours": {"N": {"count": 4, "shortest_Å": 1.98, "mean_Å": 2.12}, "Ta": {"count": 9, "shortest_Å": 2.72, "mean_Å": 3.07}}, "charge_e": 1.54, "volume_Å³": 10.0, "moment_μB": 0.0}, "jump_Å": 2.6, "neighbours_left_behind": 9, "other_atoms_that_moved_over_1_Å": ["Ta 2.8"], "band": [[0.0, 0.0], [0.1, 0.07], [0.2, 0.53], [0.3, 0.83], [0.5, 2.57], [0.4, 2.07], [0.6, 2.1], [1.3, 3.09], [1.8, 3.03], [2.2, 2.91], [2.6, 2.46]], "other_bands'_tops_eV": ["0.73 (to no well)", "0.73 (to no well)", "3.46 (unfinished)", "3.72 (unfinished)", "4.94 (unfinished)", "5.66 (unfinished)", "5.70 (unfinished)"], "moved_with_spin": false, "rise_in_the_cell's_pressure_from_start_to_top_GPa": 0.82}}, {"cell": 3, "solution_energy_eV": {"r²SCAN": -1.55, "PBEsol": -2.02, "RPBE": -1.23}, "barrier_eV": {"r²SCAN": 1.38, "PBEsol": 1.23, "RPBE": 1.17}, "top_over_the_element_eV": {"r²SCAN": -0.18, "PBEsol": -0.79, "RPBE": -0.05}, "end_over_start_eV": {"r²SCAN": 1.24, "PBEsol": 1.26, "RPBE": 1.12}, "log10_of_the_hop's_rate_per_s": {"100 °C": {"r²SCAN": -5.7, "PBEsol": -3.7, "RPBE": -3.0, "spread": 2.7}, "400 °C": {"r²SCAN": 2.8, "PBEsol": 4.0, "RPBE": 4.4, "spread": 1.6}}, "in_r²SCAN": {"start's_distance_from_the_void_Å": 0.7, "at_the_start": {"neighbours": {"N": {"count": 5, "shortest_Å": 1.97, "mean_Å": 2.18}, "Ta": {"count": 9, "shortest_Å": 2.91, "mean_Å": 3.06}}, "charge_e": 1.6, "volume_Å³": 9.3, "moment_μB": 0.0, "atoms_near": "N -0.26 1.15 1.58; N 1.32 -1.03 -1.09; N 0.99 1.68 -1.00; N -0.41 -2.01 1.15; N -2.24 0.30 -0.69; Ta 1.61 -2.35 0.61; Ta 2.81 0.72 -0.27; Ta -0.91 -0.73 2.73; Ta 1.06 0.34 -2.75; Ta -2.47 1.35 1.07; Ta 1.78 0.68 2.41; Ta 0.34 3.04 0.51; Ta -1.84 -0.70 -2.41; N -1.67 -2.49 -1.34; N -0.94 1.12 -3.09; Ta 0.37 -2.66 -2.17; N -1.80 2.99 0.01; N -2.76 -0.35 2.12"}, "host_atoms_displaced_over_1_Å_at_the_start": {}, "rise_in_the_cell's_pressure_on_insertion_GPa": 0.35, "estimated_change_at_a_relaxed_volume_eV": {"solution_energy": 0.0, "barrier": -0.02}, "at_the_top": {"neighbours": {"N": {"count": 4, "shortest_Å": 1.93, "mean_Å": 2.01}, "Ta": {"count": 9, "shortest_Å": 2.67, "mean_Å": 3.08}}, "charge_e": 1.66, "volume_Å³": 9.0, "moment_μB": 0.0}, "moving_most_across_the_top": "the guest", "at_the_end": {"neighbours": {"N": {"count": 5, "shortest_Å": 1.99, "mean_Å": 2.13}, "Ta": {"count": 9, "shortest_Å": 2.59, "mean_Å": 3.07}}, "charge_e": 1.58, "volume_Å³": 8.6, "moment_μB": 0.0}, "jump_Å": 2.43, "neighbours_left_behind": 7, "other_atoms_that_moved_over_1_Å": [], "band": [[0.0, 0.0], [0.3, 0.16], [0.9, 0.36], [1.3, 0.64], [1.9, 1.38], [2.2, 1.25], [2.4, 1.19]], "other_bands'_tops_eV": ["1.38", "2.11 (unfinished)", "2.59 (unfinished)", "3.95 (unfinished)"], "moved_with_spin": false, "rise_in_the_cell's_pressure_from_start_to_top_GPa": 0.74}}, {"cell": 3, "solution_energy_eV": {"r²SCAN": -0.89, "PBEsol": -1.46, "RPBE": -0.72}, "barrier_eV": {"r²SCAN": 1.31, "PBEsol": 1.44, "RPBE": 1.33}, "top_over_the_element_eV": {"r²SCAN": 0.42, "PBEsol": -0.02, "RPBE": 0.61}, "end_over_start_eV": {"r²SCAN": 0.93, "PBEsol": 0.91, "RPBE": 0.97}, "log10_of_the_hop's_rate_per_s": {"100 °C": {"r²SCAN": -4.9, "PBEsol": -6.6, "RPBE": -5.1, "spread": 1.7}, "400 °C": {"r²SCAN": 3.3, "PBEsol": 2.4, "RPBE": 3.2, "spread": 0.9}}, "host_settled_by_eV": {"r²SCAN": 0.29}, "in_r²SCAN": {"start's_distance_from_the_void_Å": 0.2, "at_the_start": {"neighbours": {"N": {"count": 4, "shortest_Å": 2.0, "mean_Å": 2.06}, "Ta": {"count": 9, "shortest_Å": 2.68, "mean_Å": 2.98}}, "charge_e": 1.48, "volume_Å³": 9.1, "moment_μB": 0.0, "atoms_near": "N -0.82 1.16 -1.40; N 1.98 0.42 -0.02; N -1.38 0.28 1.49; N 0.26 -1.39 -1.65; Ta -1.72 -0.75 -1.91; Ta 2.04 -1.23 1.34; Ta -2.10 1.85 0.18; Ta 2.29 -0.89 -1.62; N 0.18 -2.36 1.80; Ta -0.01 -2.97 -0.27; Ta 0.51 2.78 -1.22; Ta -0.14 2.04 2.39; Ta -2.90 -1.16 0.74; Ta -0.55 -0.81 3.08; N -0.52 3.14 0.59; N -2.21 -2.39 -0.68; N 1.91 1.05 -2.76"}, "host_atoms_displaced_over_1_Å_at_the_start": {}, "rise_in_the_cell's_pressure_on_insertion_GPa": 0.79, "estimated_change_at_a_relaxed_volume_eV": {"solution_energy": -0.07, "barrier": 0.01}, "at_the_top": {"neighbours": {"N": {"count": 5, "shortest_Å": 2.04, "mean_Å": 2.18}, "Ta": {"count": 9, "shortest_Å": 2.64, "mean_Å": 3.06}}, "charge_e": 1.55, "volume_Å³": 9.2, "moment_μB": 0.0}, "moving_most_across_the_top": "Ta, 2.6 Å from the guest", "at_the_end": {"neighbours": {"N": {"count": 4, "shortest_Å": 2.0, "mean_Å": 2.13}, "Ta": {"count": 8, "shortest_Å": 2.58, "mean_Å": 3.12}}, "charge_e": 1.61, "volume_Å³": 9.8, "moment_μB": 0.0}, "jump_Å": 1.86, "neighbours_left_behind": 6, "other_atoms_that_moved_over_1_Å": ["Ta 2.0"], "band": [[0.0, 0.0], [0.1, 0.22], [0.2, 0.26], [0.3, 0.16], [0.4, 0.31], [0.5, 0.89], [0.7, 1.4], [0.8, 1.01], [0.8, 0.8], [1.3, 1.1], [1.9, 0.96]], "band's_warnings": ["neb_end_point"], "other_bands'_tops_eV": ["1.40", "1.72 (unfinished)", "1.82 (unfinished)", "1.83 (unfinished)", "2.10 (unfinished)", "2.38 (unfinished)"], "moved_with_spin": false, "rise_in_the_cell's_pressure_from_start_to_top_GPa": -0.14}}], "run_times": ["a search for paths on the learned potential PET-MAD-S 1.6 (113 atoms): 5,580 s on 16 vCPUs (AMD EPYC).", "r²SCAN relaxations and elastic bands in our DFT code, for a guest in a void, 13 runs (113 atoms): 30 to 92 s each on one H200.", "searches for saddles and their ends with a learned potential, and not DFT, 7 runs (113 atoms): 32 to 115 s each on one shared H100.", "searches for lower electronic states, and single points in r²SCAN, PBEsol and RPBE, in our DFT code, 7 runs (112 to 113 atoms): 40 to 127 s each on one H200.", "r²SCAN relaxations and elastic bands in our DFT code, for a guest in a void, 5 runs (113 atoms): 31 to 72 s each on one H100.", "a search for paths on the learned potential PET-MAD-S 1.6, 2 runs (113 atoms): 1,433 to 1,742 s each on 4 vCPUs (AMD EPYC).", "searches for lower electronic states, and single points in r²SCAN, PBEsol and RPBE, in our DFT code, 4 runs (112 to 113 atoms): 44 to 137 s each on one H100.", "r²SCAN relaxation of an element's crystal in our DFT code (2 atoms): 12 s on 8 vCPUs (AMD EPYC).", "PBEsol relaxation of an element's crystal in our DFT code (2 atoms): 8 s on 8 vCPUs (AMD EPYC).", "RPBE relaxation of an element's crystal in our DFT code (2 atoms): 8 s on 8 vCPUs (AMD EPYC)."]}